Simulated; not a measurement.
{"formula": "GaP", "space_group": "F-43m", "property": "a dopant's or impurity's charge states, levels and formation energy", "of": {"defect": "H on P's site"}, "series": ["Guests on P's site in GaP (F-43m)", "H on P's site in different crystals"], "results": {"r²SCAN": {"method": {"name": "r²SCAN supercell at one k-point, searched from several starting structures in PBEsol, corrected for its size, and set against HSE06's band edges, with the energies of the states that are stable or nearly so from a larger supercell of 128 atoms", "program": "VASP 6.6.1 for the supercells and the alignment of the band edges, and our DFT code for the host's permittivities, gap in HSE06 and competing phases, with our own scripts for the search, the relaxations and the size correction", "known_error": "As it's run here, against 16 measured levels of s and p elements on a site (12 in Si or Ge), this method was 0.09 eV off on average, or 7% of the gap (34% at worst), where guessing mid-gap is 31% off. That passed our mark. It gave no value for 2 more. The tests of the method as it's run here weren't blind: the calculation, and our rules for which values count, were refined after results on those cases had been seen, though nothing was fitted to them. Formation energies were checked only for 8 interstitial 3d metals in Si, and were 0.43 eV (16%) from measured ones on average, and mostly too low.", "formation_energies": "They are VASP's, all shifted by under 0.01 eV, which is our DFT code's difference from it on single points at a charge of 0, each with its own elements. That is because VASP's PAW files here are lighter."}, "values": {"host_band_gap_in_HSE06_eV": 2.26, "stable_charges": [2, 0, -1, -2], "further_charges_may_be_stable": true, "transition_levels": [{"charges": "+2/0", "above_valence_band_eV": 0.74, "below_conduction_band_eV": 1.52}, {"charges": "0/-1", "above_valence_band_eV": 1.51, "below_conduction_band_eV": 0.75}, {"charges": "-1/-2", "above_valence_band_eV": 1.73}], "formation_energy_with_fermi_level_at_valence_band_top_eV": {"+2": 1.64, "+1": 2.46, "0": 3.12, "-1": 4.63, "-2": 6.36, "-3": 8.91, "-4": 11.47}, "formation_energy_with_fermi_level_in_mid_gap_eV": 3.12, "growth_for_these_energies": {"favours_the_defect": "most", "chemical_potentials_from_elements_at_0_K_eV": {"H": -0.71, "P": -1.05}, "in_equilibrium_with": ["elemental Ga", "H₂ gas at 1000 K and 1 bar"]}, "unpaired_electrons": {"+2": 0, "0": 0, "-1": 1, "-2": 0}}, "bader_charges": {"method": "Bader's partition of r²SCAN's density in our DFT code, on VASP's structures and spins, in units of e. They are usually much smaller than formal charges.", "by_the_cell's_charge": {"+2": {"guest": -0.43, "atom_that_it_replaces": -0.92, "nearest_neighbours": [{"element": "Ga", "count": 1, "mean_charge": 0.97, "in_the_perfect_crystal": 0.92}]}, "0": {"guest": -0.41, "atom_that_it_replaces": -0.92, "nearest_neighbours": [{"element": "Ga", "count": 1, "mean_charge": 0.93, "in_the_perfect_crystal": 0.92}]}, "−1": {"guest": -0.39, "atom_that_it_replaces": -0.92, "nearest_neighbours": [{"element": "Ga", "count": 2, "mean_charge": 0.79, "in_the_perfect_crystal": 0.92}]}, "−2": {"guest": -0.38, "atom_that_it_replaces": -0.92, "nearest_neighbours": [{"element": "Ga", "count": 2, "mean_charge": 0.69, "in_the_perfect_crystal": 0.92}]}}}, "second_code": {"method": "Our DFT code repeated the stable states in r²SCAN as single points on VASP's structures and spins, with its own PAW files and its own energies of the elements. It then searched each for a lower electronic state, with the spin free and the atoms held. The structures, the band edges, any change in a larger supercell and any hydrogen-like estimate are taken from the first calculation, so those aren't checked.", "levels_above_valence_band": {"(+2/0)": {"VASP_eV": 0.74, "dft_eV": 0.75, "difference_as_percent_of_the_gap": 0.1}, "(0/−1)": {"VASP_eV": 1.51, "dft_eV": 1.51, "difference_as_percent_of_the_gap": 0.3}, "(−1/−2)": {"VASP_eV": 1.73, "dft_eV": 1.71, "difference_as_percent_of_the_gap": -0.8}}, "formation_energy_from_the_elements_in_mid_gap": {"VASP_eV": 3.46, "dft_eV": 3.46, "difference_as_percent": -0.1}, "search_by_charge": {"+2": "It found no state more than 0.05 eV lower.", "0": "It found no state more than 0.05 eV lower.", "−1": "It found no state more than 0.05 eV lower.", "−2": "It found no state more than 0.05 eV lower."}}, "g0w0": {"method": "Our DFT code ran G₀W₀ from r²SCAN, without spin–orbit coupling, on the host's own cell, with a k-mesh of 4×4×4, and on the defect's closed shells, with the supercell's 54 sites and one k-point. A closed shell's quasiparticle gives the level with the atoms held, and our own code corrects that for the cell's size, taking its charge as a point. VASP's energy of the relaxation that follows is added where an electron leaves, and subtracted where one arrives. A level that takes several electrons at once is the mean of its steps. These levels weren't converged in the cell's size or checked against measurements, and a d or f level can depend strongly on the functional from which G₀W₀ starts.", "host's_gap_eV": 2.4, "levels": {"(+2/0)": {"r²SCAN's_level_as_percent_of_HSE06's_gap": 33, "G₀W₀'s_level_above_its_valence_band_eV": 0.86, "as_percent_of_its_gap": 36, "steps": [{"from_charge": 2, "to_charge": 1, "G₀W₀'s_level_with_the_atoms_held_eV": 1.52, "r²SCAN's_relaxation_energy_eV": 0.37, "further_fall_to_the_orientation_as_found_eV": 0.28, "note": "That relaxation is to the final state as relaxed again from its copy nearest the initial structure. The further fall is probably an artefact of this supercell and its k-point. It enters the level as a relaxation does, since the larger supercell's change counts from the orientation as found.", "change_in_a_larger_supercell_eV": 0.12}, {"from_charge": 0, "to_charge": 1, "G₀W₀'s_level_with_the_atoms_held_eV": 0.1, "r²SCAN's_relaxation_energy_eV": 0.62, "change_in_a_larger_supercell_eV": 0.01}]}, "(0/−1)": {"r²SCAN's_level_as_percent_of_HSE06's_gap": 67, "G₀W₀'s_level_above_its_valence_band_eV": 1.67, "as_percent_of_its_gap": 69, "steps": [{"from_charge": 0, "to_charge": -1, "G₀W₀'s_level_with_the_atoms_held_eV": 2.21, "r²SCAN's_relaxation_energy_eV": 0.3, "further_fall_to_the_orientation_as_found_eV": 0.23, "note": "That relaxation is to the final state as relaxed again from its copy nearest the initial structure. The further fall is probably an artefact of this supercell and its k-point. It enters the level as a relaxation does, since the larger supercell's change counts from the orientation as found.", "change_in_a_larger_supercell_eV": -0.02}]}, "(−1/−2)": {"r²SCAN's_level_as_percent_of_HSE06's_gap": 77, "G₀W₀'s_level_above_its_valence_band_eV": 1.91, "as_percent_of_its_gap": 79, "steps": [{"from_charge": -2, "to_charge": -1, "G₀W₀'s_level_with_the_atoms_held_eV": 1.5, "r²SCAN's_relaxation_energy_eV": 0.44, "change_in_a_larger_supercell_eV": -0.03}]}}}}, "HSE06": {"method": {"name": "HSE06 supercell at one k-point, with the atoms relaxed from where r²SCAN left them after a search in PBEsol, and corrected for its size, with r²SCAN's changes of energy in a larger supercell of 128 atoms", "program": "Our DFT code, after the semilocal runs in VASP 6.6.1, with our own scripts for the search, the relaxations and the size correction", "known_error": "As it's run here, against 18 measured levels of s and p elements on a site (13 in Si or Ge), this method was 0.08 eV off on average, or 9% of the gap (36% at worst), and mostly too high, where guessing mid-gap is 32% off. That passed our mark. The tests of the method as it's run here weren't blind: the calculation, and our rules for which values count, were refined after results on those cases had been seen, though nothing was fitted to them."}, "values": {"host_band_gap_eV": 2.26, "stable_charges": [2, 0, -1, -2], "transition_levels": [{"charges": "+2/0", "above_valence_band_eV": 0.79, "below_conduction_band_eV": 1.47}, {"charges": "0/-1", "above_valence_band_eV": 1.58, "below_conduction_band_eV": 0.68}, {"charges": "-1/-2", "above_valence_band_eV": 1.74, "below_conduction_band_eV": 0.52}]}}, "DD-RSH-CAM": {"method": {"name": "DD-RSH-CAM supercell at one k-point, with the atoms relaxed from where r²SCAN left them after a search in PBEsol, and corrected for its size, with r²SCAN's changes of energy in a larger supercell of 128 atoms", "program": "Our DFT code, after the semilocal runs in VASP 6.6.1, with our own scripts for the search, the relaxations and the size correction", "known_error": "As it's run here, against 16 measured levels of s and p elements on a site (13 in Si or Ge), this method was 0.10 eV off on average, or 10% of the gap (42% at worst), and mostly too high, where guessing mid-gap is 31% off. That passed our mark. It gave no value for 2 more. The tests of the method as it's run here weren't blind: the calculation, and our rules for which values count, were refined after results on those cases had been seen, though nothing was fitted to them."}, "values": {"host_band_gap_eV": 2.31, "stable_charges": [2, 0, -1, -2], "transition_levels": [{"charges": "+2/0", "above_valence_band_eV": 0.79, "below_conduction_band_eV": 1.52}, {"charges": "0/-1", "above_valence_band_eV": 1.59, "below_conduction_band_eV": 0.72}, {"charges": "-1/-2", "above_valence_band_eV": 1.8, "below_conduction_band_eV": 0.51}]}}}, "formation_energy_from_the_elements_in_mid_gap": {"about": "The guest comes from its element at 0 K, and any atom that it replaces returns to its own, so no compound limits their chemical potentials. The Fermi level is in the middle of HSE06's gap, and each method has its own lowest charge there. The elements have r²SCAN's structures and magnetic orders in each method, but for weak moments and moves worth under 0.05 eV, and any change that r²SCAN found in a larger supercell is added in each. Unless it's noted otherwise, the r²SCAN and rev-vdW-DF2 values are VASP's, shifted by our DFT code's difference from it on single points in r²SCAN. The HSE06 value comes from the same code and supercells as its levels, with no dispersion forces. The rev-vdW-DF2 value comes from single points in VASP on r²SCAN's structures and spins, at each charge within 0.5 eV of the lowest in r²SCAN. HSE06's and rev-vdW-DF2's formation energies haven't been checked against measurements.", "r²SCAN": {"program": "VASP, shifted towards our DFT code", "charge": 0, "energy_eV": 3.46}, "HSE06": {"program": "our DFT code", "charge": 0, "energy_eV": 3.48, "by_charge_with_fermi_level_at_valence_band_top_eV": {"+2": 1.9, "0": 3.48, "−1": 5.06, "−2": 6.8}}, "rev-vdW-DF2": {"program": "VASP, shifted towards our DFT code", "charge": 0, "energy_eV": 2.95}, "agreement": {"on_the_sign": "they agree", "spread_as_percent_of_the_mean_size": 16}}, "explaining_quantities": {"about": "These are for the first supercell, and the charges that came out stable, except those whose energy is only an estimate. Each functional relaxes from the last one's structure, and stops once it's predicted to gain under 8 meV more (16 in r²SCAN, after its first step), so distances may be a few hundredths of an Å off its own minimum, or still the last one's. One k-point can split bonds that should be equal, by as much as 6% for a soft centre in a narrow gap, and so a splitting of that size doesn't show a real distortion. A guest's move off its site may be false too. Orbitals are Kohn–Sham ones at the supercell's one k-point, which misses the band edges, and count from that functional's own valence-band top with no correction for the cell's charge, so they aren't transition levels. The nearest atoms needn't all be bonded.", "host_band_edges_on_r²SCAN's_structure_with_the_mean_potentials_aligned": {"r²SCAN": {"valence_band_top_eV": 0.0, "conduction_band_bottom_eV": 1.85}, "HSE06": {"valence_band_top_eV": -0.25, "conduction_band_bottom_eV": 2.01}}, "host_static_permittivity_in_r²SCAN_principal_values": [11.4, 11.4, 11.4], "r²SCAN": {"moments_and_shares": "within VASP's atomic spheres", "nearest_atoms_of_the_replaced_atom_Å": {"Ga": [2.36, 2.36, 2.36, 2.36]}, "by_charge": {"+2": {"nearest_atoms_Å": {"Ga": [1.63, 2.81, 3.17, 3.2]}, "guest_off_its_site_Å": 0.71, "largest_move_of_a_host_atom_Å": 0.45, "the_cell's_moment_μB": 0, "highest_filled_orbital": {"eV": -0.29, "percent_on_the_guest": 0}, "lowest_empty_orbital": {"eV": 1.48, "percent_on_the_guest": 4}}, "0": {"nearest_atoms_Å": {"Ga": [2.72, 2.82]}, "largest_move_of_a_host_atom_Å": 0.43, "the_cell's_moment_μB": 0, "highest_filled_orbital": {"eV": -0.03, "percent_on_the_guest": 5}, "lowest_empty_orbital": {"eV": 1.59, "percent_on_the_guest": 0}}, "-1": {"nearest_atoms_Å": {"Ga": [1.77, 1.8, 2.97, 2.99]}, "guest_off_its_site_Å": 1.18, "largest_move_of_a_host_atom_Å": 0.46, "the_cell's_moment_μB": 1, "moment_on_the_guest_μB": -0.01, "highest_filled_orbital": {"eV": 0.89, "percent_on_the_guest": 1}, "lowest_empty_orbital": {"eV": 1.47, "percent_on_the_guest": 1}}, "-2": {"nearest_atoms_Å": {"Ga": [1.62, 1.96, 2.62, 2.9]}, "guest_off_its_site_Å": 1.13, "largest_move_of_a_host_atom_Å": 0.76, "the_cell's_moment_μB": 0, "highest_filled_orbital": {"eV": 0.76, "percent_on_the_guest": 1}, "lowest_empty_orbital": {"eV": 1.93, "percent_on_the_guest": 0}}}}, "HSE06": {"moments_and_shares": "Hirshfeld's and Voronoi's, in our DFT code", "nearest_atoms_of_the_replaced_atom_Å": {"Ga": [2.36, 2.36, 2.36, 2.36]}, "by_charge": {"+2": {"nearest_atoms_Å": {"Ga": [1.65, 2.87, 3.14, 3.16]}, "guest_off_its_site_Å": 0.66, "largest_move_of_a_host_atom_Å": 0.46, "the_cell's_moment_μB": 0, "highest_filled_orbital": {"eV": -0.36, "percent_on_the_guest": 0}, "lowest_empty_orbital": {"eV": 2.01, "percent_on_the_guest": 10}}, "0": {"nearest_atoms_Å": {"Ga": [2.7, 2.82]}, "largest_move_of_a_host_atom_Å": 0.44, "the_cell's_moment_μB": 0, "highest_filled_orbital": {"eV": 0.0, "percent_on_the_guest": 10}, "lowest_empty_orbital": {"eV": 2.05, "percent_on_the_guest": 7}}, "-1": {"nearest_atoms_Å": {"Ga": [1.77, 1.8, 2.92, 2.92]}, "guest_off_its_site_Å": 1.13, "largest_move_of_a_host_atom_Å": 0.48, "the_cell's_moment_μB": 1, "moment_on_the_guest_μB": 0.03, "highest_filled_orbital": {"eV": 0.97, "percent_on_the_guest": 11}, "lowest_empty_orbital": {"eV": 1.88, "percent_on_the_guest": 10}}, "-2": {"nearest_atoms_Å": {"Ga": [1.62, 1.99, 2.58, 2.86]}, "guest_off_its_site_Å": 1.1, "largest_move_of_a_host_atom_Å": 0.78, "the_cell's_moment_μB": 0, "highest_filled_orbital": {"eV": 0.82, "percent_on_the_guest": 7}, "lowest_empty_orbital": {"eV": 2.39, "percent_on_the_guest": 4}}}}, "DD-RSH-CAM": {"moments_and_shares": "Hirshfeld's and Voronoi's, in our DFT code", "nearest_atoms_of_the_replaced_atom_Å": {"Ga": [2.36, 2.36, 2.36, 2.36]}, "by_charge": {"+2": {"nearest_atoms_Å": {"Ga": [1.67, 2.8, 3.1, 3.13]}, "guest_off_its_site_Å": 0.62, "largest_move_of_a_host_atom_Å": 0.43, "the_cell's_moment_μB": 0, "highest_filled_orbital": {"eV": -0.35, "percent_on_the_guest": 0}, "lowest_empty_orbital": {"eV": 2.08, "percent_on_the_guest": 11}}, "0": {"nearest_atoms_Å": {"Ga": [2.78]}, "largest_move_of_a_host_atom_Å": 0.45, "the_cell's_moment_μB": 0, "highest_filled_orbital": {"eV": 0.0, "percent_on_the_guest": 11}, "lowest_empty_orbital": {"eV": 2.16, "percent_on_the_guest": 7}}, "-1": {"nearest_atoms_Å": {"Ga": [1.77, 1.79, 2.9, 2.91]}, "guest_off_its_site_Å": 1.14, "largest_move_of_a_host_atom_Å": 0.48, "the_cell's_moment_μB": 1, "moment_on_the_guest_μB": 0.03, "highest_filled_orbital": {"eV": 0.99, "percent_on_the_guest": 11}, "lowest_empty_orbital": {"eV": 1.98, "percent_on_the_guest": 10}}, "-2": {"nearest_atoms_Å": {"Ga": [1.63, 1.97, 2.56, 2.84]}, "guest_off_its_site_Å": 1.1, "largest_move_of_a_host_atom_Å": 0.78, "the_cell's_moment_μB": 0, "highest_filled_orbital": {"eV": 0.83, "percent_on_the_guest": 7}, "lowest_empty_orbital": {"eV": 2.5, "percent_on_the_guest": 4}}}}}, "structure": {"host": {"relaxed_in": "r²SCAN", "relaxed_by": "our DFT code", "cell": {"a": 5.452}, "sites": [["Ga", "4a", 0, 0, 0], ["P", "4c", 0.25, 0.25, 0.25]], "starting_structure": "a measured one from the Crystallography Open Database"}, "defect_in_r²SCAN": {"supercell_vectors_Å": [[-8.178, 0.0, 8.178], [0.0, 8.178, 8.178], [-8.178, 8.178, 0.0]], "the_16_nearest_atoms_from_the_guest_by_charge_Å": {"+2": [["Ga", -0.99, 0.82, 1.0], ["Ga", 1.86, 1.01, -1.84], ["Ga", -1.29, -2.17, -1.93], ["Ga", 1.95, -2.17, 1.32], ["P", -2.39, 2.17, -0.31], ["P", 0.33, 2.17, 2.41], ["P", -2.36, -0.56, 2.37], ["P", 0.28, 2.18, -3.05], ["P", 3.06, 2.18, -0.26], ["P", -2.42, -0.51, -3.04], ["P", 3.06, -0.51, 2.44], ["Ga", -1.06, 3.57, -1.66], ["Ga", 1.67, 3.57, 1.07], ["P", -2.41, -3.3, -0.27], ["P", 0.29, -3.3, 2.44], ["Ga", -3.79, 0.83, -1.65]], "0": [["Ga", 0.87, -1.03, 0.79], ["Ga", 0.6, 1.59, -2.11], ["Ga", -1.74, -0.66, -1.99], ["Ga", -2.06, 1.78, 0.7], ["P", 2.23, 0.31, 2.12], ["P", -0.54, -2.41, 2.07], ["P", 2.16, -2.38, -0.66], ["P", -0.56, 3.02, 2.02], ["P", 2.07, 2.96, -0.73], ["Ga", 0.81, 1.68, 3.4], ["P", -3.3, 0.3, 2.03], ["Ga", 3.49, 1.69, 0.67], ["P", -3.21, -2.28, -0.74], ["P", 2.12, 0.3, -3.42], ["Ga", -1.91, -1.04, 3.41], ["P", -0.58, -2.32, -3.39]], "-1": [["Ga", 1.24, -0.22, 1.25], ["Ga", -1.26, -0.21, -1.26], ["Ga", 1.02, 2.58, -1.05], ["Ga", -1.06, 2.59, 1.04], ["P", 2.72, -1.59, -0.02], ["P", -0.02, -1.59, 2.73], ["P", -2.74, -1.59, 0.01], ["P", 0.0, -1.59, -2.74], ["Ga", -1.39, -2.95, 1.37], ["Ga", 1.37, -2.95, -1.39], ["P", 2.58, 1.24, -2.6], ["P", -2.6, 1.24, 2.58], ["P", 2.66, 1.12, 2.66], ["P", -2.67, 1.12, -2.68], ["Ga", 4.03, -0.16, -1.36], ["Ga", -1.37, -0.17, 4.03]], "-2": [["Ga", -1.1, -0.35, -1.13], ["Ga", 1.23, 0.03, 1.53], ["Ga", -0.52, 2.24, 1.25], ["Ga", 1.17, 2.49, -0.9], ["P", -2.56, -1.7, 0.19], ["P", 0.19, -1.73, -2.57], ["P", 2.82, -1.54, 0.3], ["P", 0.18, -1.63, 2.95], ["Ga", 1.59, -2.97, -1.12], ["Ga", -1.18, -3.0, 1.61], ["P", -2.46, 1.06, -2.44], ["P", 2.78, 1.16, -2.4], ["P", -2.38, 1.13, 2.82], ["Ga", 1.55, -0.27, -3.83], ["Ga", -3.82, -0.26, 1.58], ["P", 2.93, 1.04, 2.98]]}}}, "notes": {"on all the methods": ["Charges from +2 to −4 were calculated, in a supercell of 54 atoms whose images lie 11.6 Å apart. There, at one mean-value k-point, away from Γ, VASP relaxed 109 defect structures with PBEsol, and then, with r²SCAN, the best at each charge that the defect held. A relaxation stops, often at its first step in the second functional, once it is predicted to gain under 4 meV more in the first or 8 meV in the second (16 after its first step), and that gain is counted. One that runs out of steps may have up to 50 meV left. The size correction (after Kumagai and Oba) uses a static permittivity of 11.4. Of the structures in PBEsol, 72 began from random distortions, at charges of +2, +1, 0, −1, −2 and −3. Where PBEsol left other forms near the best there, the lowest few were relaxed in r²SCAN too. Last, ten in PBEsol began from the best structure of a nearby charge. That stage, with its finds carried to nearby charges, lowered the first supercell's own state by 0.08 eV at +2. Since the first supercell's size can decide between close structures, eight more of them, at charges of +2, +1, 0, −1 and −2, were relaxed in r²SCAN in a larger one too. No clearly lower state came of that.", "Only the nearest neighbours are listed, so longer bonds may be left out.", "Every value leaves out spin–orbit coupling, which in r²SCAN narrows the host's gap by 0.03 eV (1%).", "The host was relaxed with its symmetry kept. On a coarser k-mesh that both codes took, VASP's gap with the supercell's PAW files differs from our DFT code's in HSE06 by +0.000 eV (+0.0%), and in DD-RSH-CAM by +0.011 eV (+0.5%).", "DD-RSH-CAM's share of exact exchange comes from the electronic permittivity in r²SCAN, and wasn't made self-consistent. Fitted to the screening in the random-phase approximation on r²SCAN's bands, its inverse range is 1.25 Å⁻¹.", "The search can still miss a lower structure. In 91 settled defects of a random sample, twelve further random starting structures at each charge that they held lowered the least energy at some Fermi level by over 0.1 eV in 11, in r²SCAN's first supercell. The median of those falls was 0.4 eV (17% of the gap), and the largest 1.9 eV. Counting unstable charges too, 27 of 424 states fell by over 0.1 eV. This record's values include no such further random structures.", "At a charge of +2, the stage with random starts replaced the search's earlier state, for a gain of under 0.5 eV. That earlier state may not have gone on to any larger supercell or hybrid, where it could be the lower. ", "To scale any error here, 0.1 eV is 4.4% of this crystal's gap in HSE06. The tests and other runs of ours that the methods' notes cite mostly used earlier builds of the programs."], "on r²SCAN": ["Aligned by the mean electrostatic potential, HSE06's valence-band top lies 0.25 eV below r²SCAN's, and its conduction-band bottom 0.16 eV above r²SCAN's, whose gap is 1.85 eV with the supercell's settings. Unless it is said below, a deep level stays put while those edges move, so its depth changes by that edge's shift.", "With r²SCAN, VASP also relaxed the states that are stable or nearly so in a larger supercell, of 128 atoms whose images lie 15.4 Å apart, and corrected them likewise. That changed their energies by +0.04 eV at +2, +0.16 eV at +1, +0.17 eV at 0, +0.15 eV at −1, +0.12 eV at −2 and +0.14 eV at −3. The results include those changes, while the structures and the relaxation that follows a capture are the first cell's. Any other charge takes the change of the nearest one that was repeated. Counting from the valence-band top, the first cell alone gave (+2/0) at 0.68 eV; (0/−1) at 1.52 eV; (−1/−2) at 1.77 eV. A still larger cell might move the formation energy by up to as much again, either way.", "The level (+2/0) takes more than one electron at once, but there the charge +1 lies 0.09 eV higher, so near that a negative U isn't shown.", "At a charge of +2, it has 1 Ga at 1.63 Å, where P had 4 Ga at 2.36 Å (of which 3 Ga are now 2.81 to 3.20 Å away), and lies 0.7 Å off the site. At a charge of −1, with one unpaired electron and 53% of the atoms' spin on two Ga, it has 2 Ga at 1.78 Å, where P had 4 Ga at 2.36 Å (of which 2 Ga are now 2.98 Å away), and lies 1.2 Å off the site. At a charge of −2, it has 2 Ga at 1.62 to 1.96 Å, where P had 4 Ga at 2.36 Å (of which 2 Ga are now 2.62 to 2.90 Å away), and lies 1.1 Å off the site, and one Ga atom has moved 0.8 Å towards the defect's site.", "At a charge of −4 it or the atoms near it can rearrange, but the best such structure that was found misses being stable by 0.59 eV where it comes nearest: it has 3 Ga at 1.59 to 2.15 Å, where P had 4 Ga at 2.36 Å (of which 1 Ga is now 2.73 Å away), and lies 1.1 Å off the site.", "By the forces that set off that motion, the phonons' mean energy is 36 meV. That makes the band 0.28 eV wide at half its height in the cold, and 0.35 eV at 300 K. The two states' parabolas cross 0.75 eV up, which is the classical barrier to capture without light. Any error in HSE06's gap passes into these energies. The two charges' structures weren't found in matching places and orientations, and copies that are alike in the crystal can differ in energy in this supercell at its one k-point. So the final state was relaxed again from its copy nearest the initial structure, and ended 0.28 eV higher. The forces lead towards that copy, so the relaxation and distance above are to it. That isn't among the levels above, since the state at a charge of +1 misses being stable by 0.09 eV where it comes nearest. In that state, with one unpaired electron and 34% of the atoms' spin on one Ga, it has 1 Ga at 1.59 Å, where P had 4 Ga at 2.36 Å (of which 3 Ga are now 2.66 to 3.03 Å away), and lies 0.7 Å off the site. Stiff modes rule the phonons' mean energy, and far softer ones the atoms' motion, so that Huang–Rhys factor can't be trusted. In our tests of an earlier version of this method in GaN, emission peaks were 0.15 to 0.9 eV too low, or 4 to 26% of its gap.", "H₂ is taken as no richer than at 1000 K and 1 bar, and all else is at 0 K.", "The size correction reaches 2.9 eV in the first supercell, so the energy at a charge of −3 and −4 is less sure. The charge −1 is stable by only 0.11 eV, which is within this method's error, so it may not be stable at all.", "The chemical potentials rest on energies at 0 K in r²SCAN, by our DFT code, of the elements, the host and any competing phases, each relaxed within its symmetry and searched for lower magnetic states in small cells. Those phases were picked from lists of known and predicted crystals by earlier calculations and learned potentials' estimates, so one may have been missed. Unmeasured cells that seem to be only the host with a little of the guest weren't counted."], "on HSE06": ["Our DFT code then relaxed the perfect cell and seven of the defect's structures in HSE06, on the same lattice. The perfect cell's atoms hardly moved. The valence-band top is the perfect cell's highest level, moved by HSE06's step from its k-point to the true top, and the gap of 2.3 eV is HSE06's by our DFT code.", "At each structure's end our DFT code searched for a lower electronic state, with the net spin free. The atoms were held in that search, so it can miss a state that is lower only once they have moved. For the states that count it found none more than 0.03 eV lower.", "With r²SCAN, VASP also relaxed the states that are stable or nearly so in a larger supercell, of 128 atoms whose images lie 15.4 Å apart, and corrected them likewise. That changed their energies by +0.04 eV at +2, +0.16 eV at +1, +0.17 eV at 0, +0.15 eV at −1, +0.12 eV at −2 and +0.14 eV at −3. HSE06 wasn't run in that cell, and its energies at those charges are given the same changes. Any other charge takes the change of the nearest one that was repeated.", "As the Fermi level rises through the gap, the defect's charge goes from +2 to 0, then −1, then −2. (+2/0) lies 0.79 eV above the valence-band top and 1.47 eV below the conduction-band bottom. It takes more than one electron at once (negative U), and there the charge +1 lies 0.12 eV higher. (0/−1) lies 1.58 eV above the valence-band top and 0.68 eV below the conduction-band bottom. (−1/−2) lies 1.74 eV above the valence-band top and 0.52 eV below the conduction-band bottom.", "Counting from the valence-band top, the study from r²SCAN's energies, in the same gap, has (+2/0) at 0.74 eV; (0/−1) at 1.51 eV; (−1/−2) at 1.73 eV.", "At a charge of +2, it has 1 Ga at 1.65 Å, where P had 4 Ga at 2.36 Å (of which 3 Ga are now 2.87 to 3.16 Å away), and lies 0.7 Å off the site. At a charge of −1, with one unpaired electron and 41% of the atoms' spin on two Ga, it has 2 Ga at 1.77 to 1.80 Å, where P had 4 Ga at 2.36 Å (of which 2 Ga are now 2.92 Å away), and lies 1.1 Å off the site. At a charge of −2, it has 2 Ga at 1.62 to 1.99 Å, where P had 4 Ga at 2.36 Å (of which 2 Ga are now 2.58 to 2.86 Å away), and lies 1.1 Å off the site, and one Ga atom has moved 0.8 Å towards the defect's site.", "The defect's own relaxation in HSE06 gained 0.01 eV at +2, 0.01 eV at +1, 0.01 eV at 0, 0.02 eV at −1, 0.01 eV at −2, 0.01 eV at −3 and 0.01 eV at −4.", "The following capture's numbers are only for information, and aren't settled, since one of its two states isn't counted as stable. At a charge of +2 the defect can capture an electron from the conduction-band bottom, which frees 1.34 eV. The atoms then move, by 4.6 amu^½ Å in mass-weighted distance, and give 0.41 eV to phonons, so the emission peaks at 0.93 eV. Of that relaxation, 0.03 eV is the correction for the cell's size, mostly for the ions' polarisation beyond it. The motion and its forces are only those within the cell. By the forces that set off that motion, the phonons' mean energy is 49 meV, and so the Huang–Rhys factor is 8.4. That makes the band 0.33 eV wide at half its height in the cold, and 0.39 eV at 300 K. The two states' parabolas cross 0.53 eV up, which is the classical barrier to capture without light. Any error in HSE06's gap passes into these energies. The two charges' structures weren't found in matching places and orientations, and copies that are alike in the crystal can differ in energy in this supercell at its one k-point. So the final state was relaxed again from its copy nearest the initial structure, and ended 0.29 eV higher. The forces lead towards that copy, so the relaxation and distance above are to it. This capture is at the level (+2/+1), 0.92 eV above the valence-band top and 1.34 eV below the conduction-band bottom. That isn't among the levels above, since the state at a charge of +1 misses being stable by 0.12 eV where it comes nearest.", "The charge −1 is stable by only 0.08 eV, which is within this method's error, so it may not be stable at all."], "on DD-RSH-CAM": ["Our DFT code then relaxed the perfect cell and seven of the defect's structures in DD-RSH-CAM, on the same lattice. The perfect cell's atoms hardly moved. The valence-band top is the perfect cell's highest level, moved by DD-RSH-CAM's step from its k-point to the true top, and the gap of 2.3 eV is DD-RSH-CAM's by our DFT code. DD-RSH-CAM's share of exact exchange falls from 100% at short range to 11% at long range, which is the inverse of the crystal's electronic permittivity, and is half way between at 0.4 Å.", "At each structure's end our DFT code searched for a lower electronic state, with the net spin free. The atoms were held in that search, so it can miss a state that is lower only once they have moved. For the states that count it found none more than 0.03 eV lower.", "With r²SCAN, VASP also relaxed the states that are stable or nearly so in a larger supercell, of 128 atoms whose images lie 15.4 Å apart, and corrected them likewise. That changed their energies by +0.04 eV at +2, +0.16 eV at +1, +0.17 eV at 0, +0.15 eV at −1, +0.12 eV at −2 and +0.14 eV at −3. DD-RSH-CAM wasn't run in that cell, and its energies at those charges are given the same changes. Any other charge takes the change of the nearest one that was repeated.", "As the Fermi level rises through the gap, the defect's charge goes from +2 to 0, then −1, then −2. (+2/0) lies 0.79 eV above the valence-band top and 1.52 eV below the conduction-band bottom. It takes more than one electron at once (negative U), and there the charge +1 lies 0.15 eV higher. (0/−1) lies 1.59 eV above the valence-band top and 0.72 eV below the conduction-band bottom. (−1/−2) lies 1.80 eV above the valence-band top and 0.51 eV below the conduction-band bottom.", "Counting from the valence-band top, the study from r²SCAN's energies, in HSE06's gap of 2.3 eV, has (+2/0) at 0.74 eV; (0/−1) at 1.51 eV; (−1/−2) at 1.73 eV. That puts (+2/0) 1.52 eV, (0/−1) 0.75 eV and (−1/−2) 0.53 eV below HSE06's conduction-band bottom.", "At a charge of +2, it has 1 Ga at 1.67 Å, where P had 4 Ga at 2.36 Å (of which 3 Ga are now 2.80 to 3.13 Å away), and lies 0.6 Å off the site. At a charge of −1, with one unpaired electron and 40% of the atoms' spin on two Ga, it has 2 Ga at 1.78 Å, where P had 4 Ga at 2.36 Å (of which 2 Ga are now 2.90 Å away), and lies 1.1 Å off the site. At a charge of −2, it has 3 Ga at 1.63 to 2.56 Å, where P had 4 Ga at 2.36 Å (of which 1 Ga is now 2.84 Å away), and lies 1.1 Å off the site, and one Ga atom has moved 0.8 Å towards the defect's site.", "The defect's own relaxation in DD-RSH-CAM gained 0.02 eV at +2, 0.02 eV at +1, 0.02 eV at 0, 0.03 eV at −1, 0.01 eV at −2, 0.02 eV at −3 and 0.02 eV at −4.", "The following capture's numbers are only for information, and aren't settled, since one of its two states isn't counted as stable. At a charge of +2 the defect can capture an electron from the conduction-band bottom, which frees 1.37 eV. The atoms then move, by 5.1 amu^½ Å in mass-weighted distance, and give 0.41 eV to phonons, so the emission peaks at 0.96 eV. Of that relaxation, 0.02 eV is the correction for the cell's size, mostly for the ions' polarisation beyond it. The motion and its forces are only those within the cell. By the forces that set off that motion, the phonons' mean energy is 50 meV, and so the Huang–Rhys factor is 8.2. That makes the band 0.34 eV wide at half its height in the cold, and 0.39 eV at 300 K. The two states' parabolas cross 0.56 eV up, which is the classical barrier to capture without light. Any error in DD-RSH-CAM's gap passes into these energies. The two charges' structures weren't found in matching places and orientations, and copies that are alike in the crystal can differ in energy in this supercell at its one k-point. So the final state was relaxed again from its copy nearest the initial structure, and ended 0.29 eV higher. The forces lead towards that copy, so the relaxation and distance above are to it. This capture is at the level (+2/+1), 0.94 eV above the valence-band top and 1.37 eV below the conduction-band bottom. That isn't among the levels above, since the state at a charge of +1 misses being stable by 0.15 eV where it comes nearest. In that state, with one unpaired electron, it has 1 Ga at 1.65 Å, where P had 4 Ga at 2.36 Å (of which 3 Ga are now 2.61 to 2.93 Å away), and lies 0.7 Å off the site.", "The charge −1 is stable by only 0.10 eV, which is within this method's error, so it may not be stable at all."]}, "run_times": ["HSE06 single point, with a search for lower states, in our DFT code (54 atoms): 12 s on one H100.", "HSE06 relaxation, with a search for lower states, in our DFT code (54 atoms): 13 s on one H100.", "HSE06 band edges of the host in our DFT code (2 atoms): 9 s on 16 vCPUs (AMD EPYC).", "HSE06 relaxation, with a search for lower states, in our DFT code, 8 runs (54 atoms): 227 to 1,319 s each on 8 vCPUs (AMD EPYC, Intel Xeon).", "DD-RSH-CAM single point, with a search for lower states, in our DFT code (54 atoms): 18 s on one H200.", "DD-RSH-CAM relaxation, with a search for lower states, in our DFT code (54 atoms): 19 s on one H100.", "DD-RSH-CAM band edges of the host in our DFT code (2 atoms): 13 s on 16 vCPUs (AMD EPYC).", "DD-RSH-CAM relaxation, with a search for lower states, in our DFT code, 8 runs (54 atoms): 517 to 3,598 s each on 8 vCPUs (AMD EPYC, Intel Xeon).", "HSE06 single point, with a search for lower states, in our DFT code (54 atoms): 1,173 s on 8 vCPUs (Intel Xeon).", "DD-RSH-CAM single point, with a search for lower states, in our DFT code (54 atoms): 903 s on 8 vCPUs (Intel Xeon).", "HSE06 single point of a reference in our DFT code, 2 runs (2 to 4 atoms): 5 to 54 s each on 8 vCPUs (AMD EPYC, Intel Xeon).", "r²SCAN single point, with a search for lower states, in our DFT code, 5 runs (54 atoms): 47 to 197 s each on 8 vCPUs (AMD EPYC, Intel Xeon).", "r²SCAN single point of a reference in our DFT code, 2 runs (2 to 4 atoms): 4 s each on 8 vCPUs (AMD EPYC).", "G₀W₀ of the host in our DFT code (2 atoms): 5 s on 16 vCPUs (AMD EPYC).", "G₀W₀ of a doped supercell in our DFT code, 3 runs (54 atoms): 100 to 163 s each on 16 vCPUs (Intel Xeon)."]}